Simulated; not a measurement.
{"formula": "TaNbRhAu", "space_group": "P4mm", "property": "relaxed structure and formation energy", "method": {"name": "r²SCAN", "program": "our DFT code", "known_error": "On alloys and other crystals with few anions or none in our tests, it missed measured formation enthalpies by 0.05 eV per atom and volumes by 1.5% on average. Its competing phases and elements may have used any of our builds. Put on one zero, their energies agreed within 0.13 meV per atom in nine of ten, but about one magnetic run in fifty ended in another state."}, "notes": ["A learned potential took the relaxation's first steps, and DFT finished it. No distortion of lower symmetry was looked for, except any that an order of spins or orbitals brings, so the crystal may be unstable against one.", "The values with spin–orbit coupling rest on a further run, with no atom moved. All the others leave it out. In our tests on six compounds, our DFT code and VASP differed by 0.01 eV per atom on average in the coupling's effect on the formation energy.", "The hull is built from a list of measured and predicted phases of these elements, in the same method. Most of those were relaxed by a learned potential and then loosely by DFT, which in a few left the potential's cell as it was.", "In our tests the cohesive energies of 22 transition metals missed by 0.4 eV per atom on average, and a compound carries its elements' errors in proportion.", "The states at the Fermi level are averaged over about 0.1 eV.", "The formation energy is relative to bcc Ta, bcc Nb, fcc Rh and fcc Au.", "Our list of phases has no other structure of this formula, so none was compared."], "caution": "Some of these results are doubtful; see the notes after them.", "structure": {"cell": {"a": 3.293, "c": 6.21}, "sites": [["Ta", "1a", 0, 0, 0], ["Nb", "1b", 0.5, 0.5, 0.2874], ["Rh", "1b", 0.5, 0.5, 0.7981], ["Au", "1a", 0, 0, 0.5301]], "relaxed_in": "r²SCAN", "before_relaxation": {"source": "a calculated one from the Alexandria database", "space_group": "P4mm", "cell": {"a": 3.306, "c": 6.304}, "sites": [["Ta", "1a", 0, 0, 0], ["Nb", "1b", 0.5, 0.5, 0.2836], ["Rh", "1b", 0.5, 0.5, 0.7984], ["Au", "1a", 0, 0, 0.5294]]}}, "values": {"formation_energy_eV_per_atom": -0.303, "energy_above_hull_meV_per_atom": 51, "cohesive_energy_eV_per_atom": 6.12, "band_gap_eV": 0.0, "states_at_fermi_level_per_eV_per_atom": 0.7, "unenhanced_sommerfeld_coefficient_mJ_per_K2_per_mol_of_atoms": 1.64, "density_g_per_cm3": 14.14, "volume_Å3_per_atom": 16.84, "magnetic_order": "none", "formation_energy_with_spin_orbit_eV_per_atom": -0.325, "band_gap_with_spin_orbit_eV": 0.0, "states_at_fermi_level_with_spin_orbit_per_eV_per_atom": 0.66, "dimensions_of_bonding": 3, "is_polar": true, "nearest_neighbours_Å": {"Ta–Rh": 2.64, "Nb–Au": 2.77}, "neighbours": {"Ta": "4 Rh at 2.64 Å, 2 Au at 2.92 and 3.29 Å, 4 Nb at 2.93 Å and 4 Ta at 3.29 Å", "Nb": "4 Au at 2.77 Å, 4 Ta at 2.93 Å, 2 Rh at 3.04 and 3.17 Å and 4 Nb at 3.29 Å", "Rh": "4 Ta at 2.64 Å, 4 Au at 2.86 Å and 2 Nb at 3.04 and 3.17 Å", "Au": "4 Nb at 2.77 Å, 4 Rh at 2.86 Å, 2 Ta at 2.92 and 3.29 Å and 4 Au at 3.29 Å"}, "shortest_distances_of_other_pairs_Å": {"Rh–Rh": 3.29}, "lowest_mixture_of_other_formulas": [{"formula": "Nb3Au2", "space_group": "I4/mmm", "share_of_atoms": 0.417, "formation_energy_eV_per_atom": -0.193, "structure_is_from": "the Materials Project"}, {"formula": "TaRhAu", "space_group": "I4mm", "share_of_atoms": 0.25, "formation_energy_eV_per_atom": -0.395, "structure_is_from": "Alexandria"}, {"formula": "TaRh2", "space_group": "I4_1/amd", "share_of_atoms": 0.2, "formation_energy_eV_per_atom": -0.633, "structure_is_from": "our own calculations"}, {"formula": "Ta3Rh", "space_group": "Pm-3n", "share_of_atoms": 0.133, "formation_energy_eV_per_atom": -0.364, "structure_is_by_analogy": true}], "energy_above_that_mixture_meV_per_atom": 51}, "notes_on_the_results": {"notes": ["In a separate calculation of its elastic constants at 0 K, a strain lowered the structure's energy, so it came out mechanically unstable. These values are for it undistorted.", "No lower state came from starting with parallel or opposed spins."]}, "run_times": {"relaxation_and_ground_state": ["The learned potential PET-MAD, first guess at the structure, which DFT may not use (4 atoms): 17 s on 4 vCPUs (AMD EPYC).", "Our DFT code, r²SCAN single point, 10 runs: from 5 s (4 atoms, 486 k-points, light settings) to 23 s (8 atoms, 256 k-points, spin-polarised, light settings) on 4 vCPUs (AMD EPYC), summing to 2.1 min.", "Our DFT code, r²SCAN relaxation (4 atoms, 512 k-points, 6 steps): 10 s on 4 vCPUs (AMD EPYC).", "Our DFT code, r²SCAN relaxation (4 atoms, 3,150 k-points, 6 steps): 18 s on 16 vCPUs (AMD EPYC).", "Our DFT code, r²SCAN single point with band energies (4 atoms, 648 k-points, bands at 288 k-points): 13 s on 4 vCPUs (AMD EPYC).", "Our DFT code, r²SCAN single point with density of states (4 atoms, 1,944 k-points): 18 s on 4 vCPUs (AMD EPYC).", "Our DFT code, r²SCAN+SOC single point with density of states (4 atoms, 1,944 k-points): 18 s on 16 vCPUs (AMD EPYC).", "Together these used 22 vCPU-minutes."]}}